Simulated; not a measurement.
{"formula": "Ru2AsP3", "space_group": "Pm", "property": "band gap", "method": {"name": "HSE06, without phonons or spin–orbit coupling, but for the values that name the coupling", "program": "dft"}, "notes": ["HSE06's band edges were sought on its k-mesh, at points where the ground state's bands lie at or near their edges, and where its own levels pointed to a narrower gap. So a place that symmetry doesn't fix is usually taken from those bands, and is only rough.", "Coordinates of k are in the reciprocal axes of the conventional cell."], "values": {"band_gap_eV": 0.85, "gap_type": "indirect", "valence_top_at": "near k = (0.5, 0.14, −0.49)", "conduction_bottom_at": "near k = (0, 0.23, 0)", "least_direct_gap_eV": 1.63, "least_direct_gap_at": "near k = (0.03, 0.24, −0.27)", "band_gap_with_spin_orbit_eV": 0.83}, "structure": {"cell": {"a": 5.197, "b": 2.923, "c": 5.98, "beta": 90.81}, "sites": [["Ru", "1a", 0, 0, 0], ["Ru", "1b", 0.4843, 0.5, 0.5135], ["As", "1a", 0.8341, 0, 0.3807], ["P", "1a", 0.1681, 0, 0.6423], ["P", "1b", 0.332, 0.5, 0.134], ["P", "1b", 0.6586, 0.5, 0.882]], "relaxed_in": "r²SCAN", "starting_structure": "a calculated one from the Open Quantum Materials Database"}, "ground_state": {"method": "r²SCAN", "program": "dft", "energy_above_hull_meV_per_atom": 14, "band_gap_eV": 0.45, "magnetic_order": "none"}, "notes_on_the_results": {"notes": ["The gap with spin–orbit coupling is HSE06's, less the 0.02 eV that the coupling takes from the gap in r²SCAN on this structure."], "on_the_method": {"known_error": "In our tests on 13 compounds of Ru, Rh or Os without moments, to which it gave under 2.3 eV, HSE06's gap was always wider than the measured one, by 0.35 eV on average."}}, "run_times": {"this_property": ["HSE06 single point with band energies (6 atoms, 180 k-points, bands at 10 k-points): 25 s on 16 vCPUs (AMD EPYC).", "r²SCAN+SOC single point with band energies (6 atoms, 168 k-points, with a search for the band edges over many further k-points): 14 s on 16 vCPUs (AMD EPYC).", "Together these used 10 vCPU-minutes.", "Of these, the runs added for a study of the band edges with spin–orbit coupling (methods run: r²SCAN+SOC) used 3.7 vCPU-minutes.", "A calculation may also rest on runs that weren't added for it."]}}